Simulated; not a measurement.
{"conductor": "RuAl (CsCl type)", "space_group": "Pm-3m (221)", "shape": "a free-standing (110) film", "atoms_in_the_bare_cut's_repeat": "Al9Ru9", "cover_on_the_upper_face": "H", "nominal_thickness_nm_at_r²SCAN's_lattice": 1.9, "series": ["The (110) films of RuAl (CsCl type), with H on the upper face", "Covers on the 1.90 nm (110) film of RuAl (CsCl type)"], "about": "The ballistic conductance counts the channels that are open along the current, with the atoms at rest. It's the most that this perfect periodic structure could pass, with ideal contacts, and isn't a resistivity: a real line conducts far less once it's longer than a mean free path, and roughness can scatter its surface's states most.", "method": "Plane-wave PAW DFT in VASP, in r²SCAN, PBEsol and RPBE, at 450 eV, with the datasets H, Al and Ru_pv, about 13 Å of vacuum and no dipole correction. The structure is r²SCAN's, and in PBEsol and RPBE it's scaled evenly to that method's own bulk volume, without being relaxed again. The self-consistent run, which gives the work function, has a Gaussian smearing of 0.06 eV, and k-points that span 60 Å or more. In its fixed potential we took the bands and their slopes at 176 k-points in r²SCAN. Our own script then continued each level linearly across its cell of that mesh, found the chemical potential at 300 K, and averaged the number of open channels over the electrons' energies. The bulk's values are calculated likewise, along the same direction. The nominal thickness is that of a layer that holds the conductor's atoms at the bulk's mean volume for an atom. The adsorption energy is over the bare film and half of a molecule of H2, at 0 K and with no zero-point energy, so a negative one binds. 1 fΩ m² is 10⁻¹⁵ Ω m², and one quantum is 77.5 µS.", "structure_found_by": "It's a flat cut through the crystal. It keeps r²SCAN's bulk lattice along its plane, in the shortest repeat. PBEsol relaxed all its atoms, both as cut and from a shaken start with no symmetry. The shaken one ended no lower, to within 7 meV, so r²SCAN then relaxed the other. Longer repeats and other packings weren't searched, so it needn't be the lowest form, and a real film might reconstruct or break up. One H atom in each repeat was then set on the upper face at 6 places in turn, and the whole film was shaken and relaxed in PBEsol. Those ended up to 1.17 eV apart, and r²SCAN relaxed the lowest, in any symmetry that it nearly had and that cost it no energy. Other coverages, other orders and starts beneath the face weren't tried. The cover has one atom in each repeat of the bare film, or 7.9 per nm². It's perfectly ordered, so it changes the bands but scatters nothing. Its atoms lie 3.0 Å apart, in rows that are 4.2 Å apart and run at 0° to [001] and 90° to [1-10]. r²SCAN's relaxation has 0.1 eV of smearing, and k-points that span 40 Å or more. With those it also tried a start with parallel moments and one with mixed signs. Moments lowered it, but were all under 0.1 μB once it had relaxed again, so the final runs start with no spin. r²SCAN was also searched again with its final run's settings, from parallel and mixed moments, and the lowest settled state is taken if it's over 3 meV lower, in that method alone and with no further relaxation. Another magnetic order may be lower still. The bare film, with which it's compared, is magnetic.", "tests": "Our sums gave free electrons' exact conductance within 1% in one, two and three dimensions, but they can miscount at a node or a small gap, usually upwards, unless the mesh there is very fine. Several metals' bulk conductances are within about 1% of those that a second code, our DFT code, gave by another method, and CoSi's and CuAl2's within 3%. A finer mesh moved most tested bulks' by at most about 1%. In seven films, of Cu, Ru, Mo, NiAl, MoP, CoSi and NbAs, a cutoff of 600 eV, 5 Å more vacuum, denser k-points or a finer mesh for the bands moved r²SCAN's conductance by at most 1.1%, its excess energy by 0.4% and its work function by 0.03 eV (0.7%). ", "lab_check": "The conductance hasn't been checked against measurements. The work functions missed our check, on 24 clean faces of ten elements, in films of 1.5 nm or more, against Derry, Kern and Worth's recommended values (as arXiv:1902.07811 quotes them). On average r²SCAN's were 0.28 eV (5.9%) off, PBEsol's 0.20 eV (4.2%) and RPBE's 0.41 eV (8.7%), mostly too low, where our mark was 5%. Their changes between faces were 38 to 43% off, against a mark of 35%, though about 89% had the right sign.", "doubts": ["Some of these results are doubtful; see the notes after them."], "results": {"r²SCAN": {"ballistic_conductance_along": {"[001]": {"in_quanta_of_2e2_over_h_per_nm_of_width": 27.3, "per_area_of_the_cross_section_per_fOhm_m2": 1.11, "the_bulk's_per_fOhm_m2": 1.27, "over_the_bulk's": 0.88, "over_the_bare_film's": 0.948, "quanta_with_the_chemical_potential_shifted_by_eV": {"-0.2": 28.4, "-0.1": 28.5, "+0.1": 25.7, "+0.2": 23.4}, "percent_in_the_up_spin": 50, "conductivity_over_the_bulk's_if_all_states_had_one_lifetime": 0.705}, "[1-10]": {"in_quanta_of_2e2_over_h_per_nm_of_width": 21.0, "per_area_of_the_cross_section_per_fOhm_m2": 0.855, "the_bulk's_per_fOhm_m2": 1.36, "over_the_bulk's": 0.628, "over_the_bare_film's": 0.923, "quanta_with_the_chemical_potential_shifted_by_eV": {"-0.2": 23.3, "-0.1": 22.3, "+0.1": 18.6, "+0.2": 16.1}, "percent_in_the_up_spin": 48, "conductivity_over_the_bulk's_if_all_states_had_one_lifetime": 0.521}}, "density_of_states_at_the_chemical_potential_per_eV_and_atom_of_the_conductor": 0.802, "the_bulk's_density_of_states": 0.773, "mean_of_the_two_faces'_work_functions_eV": 4.86, "adsorption_energy_eV_per_atom": -0.79, "moments_in_the_atoms'_spheres_muB": {"least": -0.03, "most": 0.33, "sum": 0.33}, "another_state_of_the_spins": {"from": "the relaxation's own state, so the values above are from larger starting moments", "the_cell's_energy_over_the_state_above_eV": 0.003, "moments_muB": "none", "conductance_per_area_per_fOhm_m2": {"[001]": 1.12, "[1-10]": 0.869}}}, "PBEsol": {"lengths_scaled_by": 0.9978, "ballistic_conductance_along": {"[001]": {"in_quanta_of_2e2_over_h_per_nm_of_width": 27.9, "per_area_of_the_cross_section_per_fOhm_m2": 1.14, "the_bulk's_per_fOhm_m2": 1.28, "over_the_bulk's": 0.892, "over_the_bare_film's": 0.93, "quanta_with_the_chemical_potential_shifted_by_eV": {"-0.2": 27.8, "-0.1": 29.2, "+0.1": 26.2, "+0.2": 24.1}, "conductivity_over_the_bulk's_if_all_states_had_one_lifetime": 0.696}, "[1-10]": {"in_quanta_of_2e2_over_h_per_nm_of_width": 20.5, "per_area_of_the_cross_section_per_fOhm_m2": 0.838, "the_bulk's_per_fOhm_m2": 1.37, "over_the_bulk's": 0.612, "over_the_bare_film's": 0.895, "quanta_with_the_chemical_potential_shifted_by_eV": {"-0.2": 22.9, "-0.1": 22.0, "+0.1": 18.3, "+0.2": 16.2}, "conductivity_over_the_bulk's_if_all_states_had_one_lifetime": 0.499}}, "density_of_states_at_the_chemical_potential_per_eV_and_atom_of_the_conductor": 0.872, "the_bulk's_density_of_states": 0.794, "mean_of_the_two_faces'_work_functions_eV": 4.91, "adsorption_energy_eV_per_atom": -0.92}, "RPBE": {"lengths_scaled_by": 1.0125, "ballistic_conductance_along": {"[001]": {"in_quanta_of_2e2_over_h_per_nm_of_width": 27.4, "per_area_of_the_cross_section_per_fOhm_m2": 1.1, "the_bulk's_per_fOhm_m2": 1.24, "over_the_bulk's": 0.889, "over_the_bare_film's": 0.939, "quanta_with_the_chemical_potential_shifted_by_eV": {"-0.2": 27.8, "-0.1": 28.9, "+0.1": 24.8, "+0.2": 22.9}, "conductivity_over_the_bulk's_if_all_states_had_one_lifetime": 0.69}, "[1-10]": {"in_quanta_of_2e2_over_h_per_nm_of_width": 20.6, "per_area_of_the_cross_section_per_fOhm_m2": 0.83, "the_bulk's_per_fOhm_m2": 1.33, "over_the_bulk's": 0.625, "over_the_bare_film's": 0.902, "quanta_with_the_chemical_potential_shifted_by_eV": {"-0.2": 23.1, "-0.1": 21.8, "+0.1": 18.2, "+0.2": 15.8}, "conductivity_over_the_bulk's_if_all_states_had_one_lifetime": 0.514}}, "density_of_states_at_the_chemical_potential_per_eV_and_atom_of_the_conductor": 0.941, "the_bulk's_density_of_states": 0.855, "mean_of_the_two_faces'_work_functions_eV": 4.69, "adsorption_energy_eV_per_atom": -0.58}}, "agreement_on_the_conductance_per_area": {"[001]": {"range_across_methods_as_percent_of_their_mean": 3, "it_is": "below the bulk's in every method"}, "[1-10]": {"range_across_methods_as_percent_of_their_mean": 3, "it_is": "below the bulk's in every method"}}, "inside_the_film": {"about": "In r²SCAN. The shares of the conductance along [001] weigh each state by its projections on the atoms' spheres, which favour d orbitals.", "layers": 9, "spacings_of_the_top_layers_in_the_bulk_and_here_A": [[2.109, 2.117], [2.109, 2.101], [2.109, 2.11]], "the_cover": {"atoms_per_nm2": 7.9, "height_over_the_conductor's_highest_atom_A": 0.97, "bonds_within_1.25_times_its_shortest_A": {"Ru": [1.82, 1.82], "Al": [2.06]}, "percent_of_the_conductance": 0.1}, "percent_of_the_conductance_by_layer_from_the_top": [["AlRu", 9.5], ["AlRu", 9.3], ["AlRu", 11.1], ["AlRu", 11.7], ["AlRu", 12.0], ["AlRu", 11.9], ["AlRu", 10.8], ["AlRu", 10.9], ["AlRu", 12.7]]}, "structure_in_r²SCAN": {"repeat_A": [[2.983, 0.0, 0.0], [0.0, 4.2186, 0.0]], "currents'_directions": {"[001]": [1.0, 0.0, 0.0], "[1-10]": [0.0, 1.0, 0.0]}, "atoms_A": [["Al", 1.453, 2.124, 7.562], ["Ru", -0.039, 0.015, 7.531], ["Al", 1.453, 0.018, 9.63], ["Ru", -0.039, 2.128, 9.646], ["Al", 1.453, 2.127, 11.741], ["Ru", -0.039, 0.018, 11.739], ["Al", 1.453, 0.022, 13.851], ["Ru", -0.039, 2.131, 13.852], ["Al", 1.453, 2.132, 15.959], ["Ru", -0.039, 0.023, 15.962], ["Al", 1.453, 0.023, 18.077], ["Ru", -0.039, 2.132, 18.065], ["Al", 1.453, 2.127, 20.177], ["Ru", -0.039, 0.017, 20.185], ["Al", 1.453, 0.025, 22.29], ["Ru", -0.039, 2.132, 22.274], ["Al", 1.453, 2.149, 24.34], ["Ru", -0.039, 0.031, 24.458], ["H", 1.453, 0.407, 25.43]]}, "notes_on_the_results": {"doubts": ["It has moments in r²SCAN, unlike the bulk in these runs. r²SCAN tends to overestimate a metal's moments, so they may be too large or spurious.", "Only r²SCAN's values are of a state with spin, as the other methods' final runs have none, which is part of their spread.", "In r²SCAN its moments gain under 5 meV, and weren't checked on denser k-points, so the state with no spin may be as low.", "In r²SCAN two starts ended in different states of the spins. ", "Of the bare film. The methods differ by over half on the largest moment, which is part of their spread."]}, "run_times": ["r²SCAN relaxation of a bulk crystal, in VASP (2 atoms): 20 s on 16 vCPUs (AMD EPYC).", "r²SCAN bands of a bulk crystal, in VASP (2 atoms): 431 s on 16 vCPUs (Intel Xeon).", "PBEsol relaxation of a bulk crystal, in VASP, 2 runs (2 atoms): 6 to 12 s each on 16 vCPUs (AMD EPYC, Intel Xeon).", "PBEsol bands of a bulk crystal, in VASP (2 atoms): 132 s on 16 vCPUs (Intel Xeon).", "RPBE relaxation of a bulk crystal, in VASP, 2 runs (2 atoms): 7 to 16 s each on 16 vCPUs (AMD EPYC).", "RPBE bands of a bulk crystal, in VASP (2 atoms): 176 s on 16 vCPUs (Intel Xeon).", "PBEsol relaxation of a film, in VASP, 9 runs (18 to 19 atoms): 238 to 4,052 s each on 16 vCPUs (AMD EPYC, Intel Xeon).", "r²SCAN relaxation of a film, in VASP, 4 runs (18 to 19 atoms): 926 to 2,422 s each on 16 vCPUs (AMD EPYC).", "r²SCAN single point of a film, in VASP, 10 runs (18 to 19 atoms): 1,362 to 10,542 s each on 16 vCPUs (AMD EPYC, Intel Xeon).", "r²SCAN bands of a film, in VASP, 3 runs (18 to 19 atoms): 1,622 to 10,486 s each on 16 vCPUs (AMD EPYC, Intel Xeon).", "r²SCAN single point of a bulk crystal, in VASP (2 atoms): 220 s on 16 vCPUs (AMD EPYC).", "PBEsol bands of a film, in VASP, 2 runs (18 to 19 atoms): 1,056 to 2,502 s each on 16 vCPUs (AMD EPYC, Intel Xeon).", "PBEsol single point of a film, in VASP, 2 runs (18 atoms): 738 to 1,541 s each on 16 vCPUs (AMD EPYC, Intel Xeon).", "PBEsol single point of a bulk crystal, in VASP (2 atoms): 42 s on 16 vCPUs (AMD EPYC).", "RPBE bands of a film, in VASP, 2 runs (18 to 19 atoms): 1,064 to 3,038 s each on 16 vCPUs (Intel Xeon).", "RPBE single point of a film, in VASP, 2 runs (18 atoms): 1,406 to 1,559 s each on 16 vCPUs (AMD EPYC).", "RPBE single point of a bulk crystal, in VASP (2 atoms): 80 s on 16 vCPUs (AMD EPYC).", "r²SCAN relaxation of a molecule, in VASP, 2 runs (2 atoms): 26 to 31 s each on 16 vCPUs (AMD EPYC).", "r²SCAN single point of a molecule, in VASP (2 atoms): 12 s on 16 vCPUs (AMD EPYC).", "PBEsol relaxation of a molecule, in VASP, 2 runs (2 atoms): 6 to 11 s each on 16 vCPUs (AMD EPYC, Intel Xeon).", "PBEsol single point of a molecule, in VASP (2 atoms): 7 s on 16 vCPUs (AMD EPYC).", "RPBE relaxation of a molecule, in VASP, 2 runs (2 atoms): 6 to 25 s each on 16 vCPUs (AMD EPYC).", "RPBE single point of a molecule, in VASP (2 atoms): 8 s on 16 vCPUs (AMD EPYC)."]}